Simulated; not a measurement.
{"formula": "C12H18Cl4N2", "space_group": "P-1", "property": "refractive index and optical absorption", "method": {"name": "r²SCAN+rVV10 by independent particles, moved to HSE06's gap, without excitons, local fields, phonons or spin–orbit coupling", "program": "dft", "known_error": "In our tests on three crystals of molecules or rare-gas atoms the refractive index was 6 to 9% too high, partly because their relaxed cells are denser than the measured ones."}, "notes": ["Local fields, which are strong in a molecule or a molecular ion, would lower the index most along its bonds, and can halve the birefringence.", "The onsets rest on HSE06's gap, which is too narrow in such crystals, and leave out excitons, which lower a real edge and so take back much of that error, or reverse it. In our two tests, that gap lay 0.3 and 0.4 eV above the measured edge of absorption.", "Coordinates of k are in the reciprocal axes of the conventional cell.", "The remaining notes are on the crystal's structure and ground state.", "In a crystal of molecules, the gap in r²SCAN+rVV10 was typically 35 to 45% narrower than by G₀W₀ in our tests."], "structure": {"cell": {"a": 5.525, "b": 9.182, "c": 15.05, "alpha": 101.17, "beta": 89.37, "gamma": 95.58}, "sites": [["C", "2i", -0.0041, 0.3525, 0.3683], ["C", "2i", 0.0513, 0.4185, 0.2857], ["C", "2i", 0.0731, 0.5516, 0.8605], ["C", "2i", 0.098, 0.7648, 0.4752], ["C", "2i", 0.1066, 0.2009, 0.4735], ["C", "2i", 0.1708, 0.7855, 0.8158], ["C", "2i", 0.1523, 0.2591, 0.3956], ["C", "2i", 0.2103, 0.6147, 0.5802], ["C", "2i", 0.2572, 0.6729, 0.5025], ["C", "2i", 0.2727, 0.5861, 0.9316], ["C", "2i", 0.3739, 0.8274, 0.8851], ["C", "2i", 0.4445, 0.1463, 0.7389], ["H", "2i", -0.0022, 0.1705, 0.1544], ["H", "2i", 0.0469, 0.4311, 0.837], ["H", "2i", 0.0682, 0.5404, 0.3042], ["H", "2i", 0.0986, 0.4116, 0.1084], ["H", "2i", 0.134, 0.8103, 0.4144], ["H", "2i", 0.2171, 0.8385, 0.7581], ["H", "2i", 0.1673, 0.7889, 0.9973], ["H", "2i", 0.2298, 0.1282, 0.4937], ["H", "2i", 0.2296, 0.3863, 0.2587], ["H", "2i", 0.2226, 0.5371, 0.9903], ["H", "2i", 0.3123, 0.2321, 0.3556], ["H", "2i", 0.3337, 0.5424, 0.6012], ["H", "2i", 0.3919, 0.9472, 0.9115], ["H", "2i", 0.3064, 0.1245, 0.788], ["H", "2i", 0.4181, 0.6467, 0.4631], ["H", "2i", 0.4709, 0.7732, 1.0062], ["H", "2i", 0.4418, 0.5448, 0.9037], ["H", "2i", 0.5464, 0.7927, 0.8566], ["N", "2i", 0.1376, 0.6242, 0.7844], ["N", "2i", 0.3203, 0.7506, 0.9626], ["Cl", "2i", 0.179, 0.1965, 0.9429], ["Cl", "2i", 0.2693, 0.8635, 0.2104], ["Cl", "2i", 0.3955, 0.0126, 0.6379], ["Cl", "2i", 0.4179, 0.3288, 0.7205]], "relaxed_in": "r²SCAN+rVV10", "starting_structure": "a measured one from the Crystallography Open Database"}, "values": {"refractive_index_at_long_wavelengths": 1.68, "electronic_permittivity": 2.82, "refractive_index_at_589_nm": 1.7, "refractive_index_at_589_nm_by_polarisation": {"at 44° from b": 1.63, "at 33° from c": 1.72, "at 46° from a": 1.76}, "birefringence_at_long_wavelengths": 0.116, "birefringence_at_589_nm": 0.127, "abbe_number": 39, "onset_of_direct_absorption_at_1_per_μm_eV": 4.92, "onset_above_band_gap_eV": 0.0, "onset_of_direct_absorption_at_10_per_μm_eV": 6.0, "direct_absorption_at_589_nm_per_μm": 0, "efficiency_of_an_ideal_solar_cell_0.5_μm_thick_by_direct_absorption_percent": 0.0}, "ground_state": {"method": "r²SCAN+rVV10", "program": "dft", "energy_above_hull_meV_per_atom": 198, "magnetic_order": "none"}, "notes_on_the_results": {"notes": ["Every transition is moved up by 1.22 eV, which makes the least direct gap 4.92 eV, as in HSE06. That is also its band gap.", "The transition across r²SCAN+rVV10's least direct gap, at the zone-boundary point k = (0.5, 0, 0), is weak: its Kane energy 2|p|²/m is 0.10 eV, as a mean over polarisations. Several states lie at each end, and the Kane energy is summed over those at one end. The first transition at that point whose mean Kane energy is 1 eV or more lies 1.09 eV higher.", "Some polarisation reaches 1 per μm at 4.92 eV, and each has done so by 5.26 eV. But they don't all reach it at once until 5.71 eV.", "Up to 12 eV, the mean ε₂, smoothed by 0.1 eV, has peaks of 4.1 at 6.5 eV, 1.0 at 7.7 eV, 2.0 at 9.7 eV and 4.2 at 11.6 eV.", "The remaining notes are on the crystal's structure and ground state.", "Its volume ends 7% smaller than in the measured structure from which it began. The calculation leaves out thermal and zero-point expansion."]}, "run_times": {"this_property": ["HSE06 single point with band energies (72 atoms, 8 k-points, bands at 4 k-points): 37 s on 32 vCPUs (Intel Xeon).", "r²SCAN+rVV10 single point with independent-particle optics (72 atoms, 30 k-points, 282 bands, k·p interpolation between the k-points): 86 s on 16 vCPUs (Intel Xeon).", "r²SCAN+rVV10 single point with independent-particle optics (72 atoms, 30 k-points, 1 k-point for the optics, 110 empty bands): 61 s on 16 vCPUs (Intel Xeon).", "Together these used 59 vCPU-minutes."]}}